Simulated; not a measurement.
{"formula": "La3AsO3", "space_group": "R-3", "property": "electric field gradients and quadrupole couplings", "method": {"name": "r²SCAN", "program": "dft", "known_error": "In our tests on 74 crystals, 83 quadrupole couplings of various elements lay typically 10% from the measured ones, and within 25% four times in five, though small ones can be far off."}, "notes": ["The gradients are for atoms at rest. Vzz is the tensor's principal value of largest size. A coupling is the size of eQVzz/h, for the isotope's tabulated quadrupole moment Q (Stone, IAEA, INDC(NDS)-0833, 2021)."], "caution": "The crystal's structure or ground state is in some doubt; see the notes after the results.", "values": {"sites": {"La": {"Vzz_1e21_V_per_m2": 14.9, "asymmetry": 0.73, "isotope": "139La", "quadrupole_coupling_size_MHz": 74.4, "highest_NQR_line_MHz": 15.1}, "As": {"Vzz_1e21_V_per_m2": -0.84, "asymmetry": 0.0, "Vzz_axis": "along c", "isotope": "75As", "quadrupole_coupling_size_MHz": 6.34, "highest_NQR_line_MHz": 3.17}, "O": {"Vzz_1e21_V_per_m2": -1.49, "asymmetry": 0.61, "isotope": "17O", "quadrupole_coupling_size_MHz": 0.923, "highest_NQR_line_MHz": 0.26}}}, "structure": {"cell": {"a": 7.06, "c": 21.808}, "sites": [["La", "18f", 0.0031, 0.3577, 0.4031], ["As", "6c", 0, 0, 0.1665], ["O", "18f", 0.0089, 0.3212, 0.6251]], "relaxed_in": "r²SCAN", "starting_structure": "a calculated one from the Alexandria database"}, "ground_state": {"method": "r²SCAN", "program": "dft", "energy_above_hull_meV_per_atom": 83, "magnetic_order": "none"}, "notes_on_the_results": {"notes": ["By Löwdin's projections, As's p orbital along the axis of Vzz holds 1.33 electrons, and the two across it 1.38 each on average. These counts move charge from anions to cations, so they compare only between sites with like neighbours, and to about 0.03 electron. In our tests an imbalance of under 0.2 electron followed the gradient poorly.", "The remaining notes are on the crystal's structure and ground state.", "Another structure of this formula, one built by analogy with a form of La₃SbO₃, in space group C2/m, lies 57 meV per atom below the crystal.", "At its size, the gap in r²SCAN is typically 20 to 40% too narrow, by our tests, and can be under half the real one."]}, "run_times": {"this_property": ["r²SCAN single point with electric field gradients (14 atoms, 162 k-points): 18 s on 4 vCPUs (AMD EPYC).", "r²SCAN single point (14 atoms, 162 k-points): 20 s on 4 vCPUs (AMD EPYC).", "Together these used 2.5 vCPU-minutes."]}}